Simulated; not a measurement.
{"formula": "Cr3MnNi12", "space_group": "P4/mmm", "property": "electric field gradients and quadrupole couplings", "method": {"name": "r²SCAN", "program": "our DFT code", "known_error": "In our tests on 74 crystals, none a known magnet or with a U, 83 quadrupole couplings lay typically 10% from the measured ones, but small ones can be far off, and in four salts with nearly degenerate d orbitals Fe's Mössbauer splittings were mostly 1.6 to 3 times too large."}, "notes": ["The gradients are for atoms at rest. Vzz is the tensor's principal value of largest size. A coupling is the size of eQVzz/h, for the isotope's tabulated quadrupole moment Q (Stone, IAEA, INDC(NDS)-0833, 2021). A site's number counts its element's sites in the structure's order.", "The gradients are those of the magnetic state, whose order, uneven filling of the orbitals or slight distortion can give a site a gradient or an asymmetry that the structure's symmetry forbids. Where it makes a site's atoms differ, the largest is given. An NQR line leaves out the hyperfine field of that order, which would split it.", "The remaining notes are on the crystal's structure and ground state.", "r²SCAN puts the magnetic metals Cr, Fe and Co too low in energy beside many of their compounds, so one that has been made can seem unstable, most of all where that element is among its competing phases.", "r²SCAN can give a metal moments that are too large, or that the real one lacks, and can choose the wrong order."], "caution": "Some of these results are doubtful; see the notes after them.", "values": {"sites": {"Cr1": {"Vzz_1e21_V_per_m2": -0.15, "asymmetry": 0.0, "isotope": "53Cr", "quadrupole_coupling_size_MHz": 0.54, "highest_NQR_line_MHz": 0.27}, "Cr2": {"Vzz_1e21_V_per_m2": 0.46, "asymmetry": 0.0, "isotope": "53Cr", "quadrupole_coupling_size_MHz": 1.67, "highest_NQR_line_MHz": 0.837}, "Mn": {"Vzz_1e21_V_per_m2": 0.24, "asymmetry": 0.0, "Vzz_axis": "along c", "isotope": "55Mn", "quadrupole_coupling_size_MHz": 1.92, "highest_NQR_line_MHz": 0.577}, "Ni1": {"Vzz_1e21_V_per_m2": -2.08, "asymmetry": 0.0, "isotope": "61Ni", "quadrupole_coupling_size_MHz": 8.16, "highest_NQR_line_MHz": 4.08}, "Ni2": {"Vzz_1e21_V_per_m2": 1.36, "asymmetry": 0.0, "isotope": "61Ni", "quadrupole_coupling_size_MHz": 5.34, "highest_NQR_line_MHz": 2.67}, "Ni3": {"Vzz_1e21_V_per_m2": -0.96, "asymmetry": 0.0, "isotope": "61Ni", "quadrupole_coupling_size_MHz": 3.78, "highest_NQR_line_MHz": 1.89}, "Ni4": {"Vzz_1e21_V_per_m2": -1.71, "asymmetry": 0.23, "isotope": "61Ni", "quadrupole_coupling_size_MHz": 6.72, "highest_NQR_line_MHz": 3.39}, "Ni5": {"Vzz_1e21_V_per_m2": 0.19, "asymmetry": 0.62, "isotope": "61Ni", "quadrupole_coupling_size_MHz": 0.738, "highest_NQR_line_MHz": 0.392}}}, "structure": {"cell": {"a": 3.531, "c": 14.139}, "sites": [["Cr", "1a", 0, 0, 0], ["Cr", "2g", 0, 0, 0.2491], ["Mn", "1b", 0, 0, 0.5], ["Ni", "1c", 0.5, 0.5, 0], ["Ni", "1d", 0.5, 0.5, 0.5], ["Ni", "2h", 0.5, 0.5, 0.2488], ["Ni", "4i", 0, 0.5, 0.1251], ["Ni", "4i", 0, 0.5, 0.3737]], "relaxed_in": "r²SCAN", "starting_structure": "a calculated one from the Alexandria database"}, "ground_state": {"method": "r²SCAN", "program": "our DFT code", "energy_above_hull_meV_per_atom": 23, "magnetic_order": "ferromagnetic"}, "notes_on_the_results": {"notes": ["By Löwdin's projections, Mn's d orbitals hold 5.70 electrons, and dxy + dx²−y² − (dxz + dyz)/2 − dz² is +0.02, with z along the axis of Vzz. These counts move charge from anions to cations, so they compare only between sites with like neighbours, and to about 0.03 electron. A positive imbalance makes Vzz more positive, but uneven p orbitals, which aren't counted, often outweigh it.", "The gradient at Ni1, Ni2, Ni3, Ni4 and Ni5 is less sure than the known error says. In our repeats of gradients over 0.3 × 10²¹ V/m² that passed our other checks, our DFT code's and VASP's sizes differed by over a quarter at 17 of 48 sites of Ni and 12 of 44 of Ir, against 4% of all others.", "At Cr1, Cr2, Ni1, Ni2, Ni3, Ni4 and Ni5, a coarser mesh of k-points may change the gradient by up to a quarter, or by 0.04 × 10²¹ V/m² where it is small."]}, "run_times": {"this_property": ["Our DFT code, r²SCAN single point with electric field gradients, 2 runs (16 atoms, spin-polarised): 82 s (484 k-points) and 3.8 min (1,014 k-points) on 16 vCPUs (Intel Xeon).", "Our DFT code, r²SCAN single point (16 atoms, 1,176 k-points, spin-polarised): 4.0 min on 16 vCPUs (Intel Xeon).", "Together these used 2.5 vCPU-hours."]}}